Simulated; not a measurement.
{"formula": "BiInCl4", "space_group": "C2/c", "property": "refractive index and optical absorption", "method": {"name": "r²SCAN+rVV10 by independent particles, moved to HSE06's gap, without excitons, local fields, phonons or spin–orbit coupling", "program": "dft", "known_error": "In our tests on 54 crystals with direct gaps over 1.2 eV, it missed the refractive index measured below the gap by 3% on average, while Abbe numbers were about a quarter too high, and absorption near the edge was often only half the measured."}, "notes": ["If p, d or f levels of Bi form a band edge, spin–orbit coupling mixes them, which can brighten a weak or forbidden transition, though not one that parity forbids, and can shrink the spread between polarisations.", "The onsets share the error of HSE06's gap. In our tests on 56 compounds of Tl, Pb or Bi, HSE06 without spin–orbit coupling missed the measured gap by 0.5 eV on average, and was usually too wide.", "Coordinates of k are in the reciprocal axes of the conventional cell.", "The remaining notes are on the crystal's structure and ground state.", "Without spin–orbit coupling, the gap in r²SCAN+rVV10 of a compound of Pb, Bi or Po can be far wider than the real one, as it is in PbTe and Bi₂Te₃.", "With spin–orbit coupling a gap in r²SCAN+rVV10 is usually too narrow, so it needn't be nearer the real one than the gap without."], "caution": "Some of these results are doubtful; see the notes after them.", "values": {"refractive_index_at_long_wavelengths": 2.04, "electronic_permittivity": 4.18, "refractive_index_at_589_nm": 2.14, "refractive_index_at_589_nm_by_polarisation": {"nearly perpendicular to the ab plane": 2.09, "along b": 2.12, "at 5° from a": 2.21}, "birefringence_at_long_wavelengths": 0.087, "birefringence_at_589_nm": 0.119, "abbe_number": 14, "onset_of_direct_absorption_at_1_per_μm_eV": 3.2, "onset_above_band_gap_eV": 0.19, "onset_of_direct_absorption_at_10_per_μm_eV": 4.01, "direct_absorption_at_589_nm_per_μm": 0, "efficiency_of_an_ideal_solar_cell_0.5_μm_thick_by_direct_absorption_percent": 2.5}, "structure": {"cell": {"a": 10.416, "b": 14.672, "c": 6.782, "beta": 129.13}, "sites": [["Bi", "4e", 0, 0.0734, 0.25], ["In", "4e", 0, 0.3592, 0.25], ["Cl", "8f", 0.2123, 0.0562, 0.7679], ["Cl", "8f", 0.1579, 0.1983, 0.2027]], "relaxed_in": "r²SCAN+rVV10", "starting_structure": "a calculated one from the Alexandria database"}, "ground_state": {"method": "r²SCAN+rVV10", "program": "dft", "energy_above_hull_meV_per_atom": 142, "magnetic_order": "none"}, "notes_on_the_results": {"notes": ["Every transition is moved up by 0.45 eV, which makes the least direct gap 3.19 eV, as in HSE06. The band gap in HSE06 is 3.01 eV, and without phonons nothing is absorbed between the two.", "The transition across r²SCAN+rVV10's least direct gap, at the zone-boundary point k = (0, 1, 0), is weak: its Kane energy 2|p|²/m is 0.66 eV, as a mean over polarisations. The first transition at that point whose mean Kane energy is 1 eV or more lies 0.89 eV higher.", "Some polarisation reaches 1 per μm at 3.19 eV, and at 3.72 eV all of them do, a spread of 0.53 eV. The first polarisation lies at 12° from a and the last perpendicular to the ab plane, 76° apart.", "Up to 10 eV, the mean ε₂, smoothed by 0.1 eV, has a peak of 8.5 at 5.9 eV.", "Sunlight (AM1.5G) offers 1.8 mA/cm² above the band gap of 3.01 eV, of which a film 500 nm thick on a mirror, with no reflection at its front, absorbs 1.0 by direct transitions. With only the radiative loss of a perfect absorber with that gap, a film's efficiency would be 2.5%.", "Spin–orbit coupling, which is left out, narrows the least direct gap by 0.69 eV, and may move the onsets by as much. The Abbe number would be lower, with the edge so near to blue light. A solar cell's efficiency could be far from this one.", "The remaining notes are on the crystal's structure and ground state.", "The crystal's relaxation moved far from the starting structure."]}, "run_times": {"this_property": ["HSE06 single point with band energies (12 atoms, 36 k-points, bands at 4 k-points): 23 s on 16 vCPUs (Intel Xeon).", "r²SCAN+rVV10 single point with independent-particle optics (12 atoms, 45 k-points, 126 bands, k·p interpolation between the k-points): 1.8 min on 4 vCPUs (Intel Xeon).", "r²SCAN+rVV10 single point with independent-particle optics (12 atoms, 45 k-points, 1 k-point for the optics, 29 empty bands): 68 s on 4 vCPUs (Intel Xeon).", "Together these used 18 vCPU-minutes."]}}